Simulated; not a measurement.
{"formula": "CsPaIrO6", "space_group": "Imma", "property": "Mössbauer parameters", "of": {"nucleus": "193Ir"}, "method": {"name": "r²SCAN", "program": "dft", "known_error": "These runs use the DFT code's usual PAW data, as the ground state did."}, "notes": ["The hyperfine field rests on the calculated magnetic order, leaves out its orbital and dipolar parts, which can be as large, and isn't given as a value. It has hardly been tested at this nucleus, and may be several times off.", "Spin–orbit coupling is left out, which can move the gradients at and beside Pa and Ir. In our tests it moved some heavy elements' by next to nothing, and Bi's in Bi₂Se₃ by over half.", "The gradients are those of the magnetic state, whose order, uneven filling of the orbitals or slight distortion can give a site a gradient or an asymmetry that the structure's symmetry forbids.", "The gradient at Ir depends on how its open d shell is filled, which spin–orbit coupling, left out here, can change. In our tests on four salts of Fe with nearly degenerate d orbitals, the splittings were mostly 1.6 to 3 times too large.", "The remaining notes are on the crystal's structure and ground state.", "Few compounds of Pa have been made, so a missing competing phase is likelier than usual.", "The ground state's two gaps alone don't show whether spin–orbit coupling has inverted the bands.", "With spin–orbit coupling a gap in r²SCAN is usually too narrow, unless the bands are inverted, so it needn't be nearer the real one than the gap without.", "The magnetic orders were compared without spin–orbit coupling, which is strong on Ir, and can change which is lowest.", "r²SCAN can choose the wrong magnetic order, or give one to a crystal that really has none."], "caution": "The crystal's structure or ground state is in some doubt; see the notes after the results.", "values": {"sites": {"Ir": {"isomer_shift_mm_per_s": 0.82, "quadrupole_splitting_mm_per_s": 1.85, "Vzz_1e21_V_per_m2": 11.9, "asymmetry": 0.2, "Vzz_axis": "towards a neighbouring O", "contact_hyperfine_field_T": null}}}, "structure": {"cell": {"a": 7.328, "b": 7.936, "c": 10.821}, "sites": [["Cs", "4e", 0, 0.25, 0.6111], ["Pa", "4a", 0, 0, 0], ["Ir", "4c", 0.25, 0.25, 0.25], ["O", "4e", 0, 0.25, 0.2947], ["O", "4e", 0, 0.25, 0.9227], ["O", "16j", 0.2108, 0.0792, 0.1281]], "relaxed_in": "r²SCAN", "starting_structure": "a calculated one from the Alexandria database"}, "ground_state": {"method": "r²SCAN", "program": "dft", "energy_above_hull_meV_per_atom": 29, "magnetic_order": "antiferromagnetic"}, "notes_on_the_results": {"notes": ["The parameters are for atoms at rest. Velocities are for the γ ray of 73 keV. The splitting has the sign of eQVzz, for the ground level's tabulated quadrupole moment Q of +751 mb (Stone, IAEA, INDC(NDS)-0833, 2021).", "At Ir the calculation gives a contact hyperfine field of size 74.7 T.", "By Löwdin's projections in the DFT code, Ir's d orbitals hold 6.51 electrons, and dxy + dx²−y² − (dxz + dyz)/2 − dz² is +0.05, with z along the axis of Vzz. These counts move charge from anions to cations, so they compare only between sites with like neighbours, and to about 0.03 electron. A positive imbalance makes Vzz more positive, but uneven p orbitals, which aren't counted, often outweigh it.", "The isomer shift is against Ir metal, from the density at the nucleus by a straight line that is fitted to the measured shifts of 7 sites. So few sites make the known error itself unsure, and five of them are complex ions, which we calculated in salts of our own choice.", "The remaining notes are on the crystal's structure and ground state.", "Without a U, the gap in r²SCAN of a compound with moments on an open d shell can be several times too narrow."]}, "run_times": {"this_property": ["r²SCAN single point with electric field gradients (18 atoms, 5×5×5 k-mesh, spin-polarised): 1.8 min on 4 vCPUs (Intel Xeon).", "r²SCAN single point (18 atoms, 5×5×5 k-mesh, spin-polarised): 37 s on 16 vCPUs (Intel Xeon).", "Together these used 17 vCPU-minutes."]}}